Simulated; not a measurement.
{"formula": "CoPt3", "space_group": "Pm-3m", "property": "vacancy", "of": {"defect": "Pt vacancy", "ends_as": "Co on Pt's site, 4.7 Å from a vacancy of Co", "charge": 0}, "method": {"name": "r²SCAN supercell, relaxed in a fixed cell", "program": "dft", "known_error": "In 25 pure metals the vacancy's energy was 0.3 eV from the measured one on average and up to 1.1 eV off; no alloy or metallic compound was checked, and of magnetic compounds only two oxides, whose O vacancies were 0.3 and 0.9 eV too high."}, "notes": ["It is in a ferromagnetic supercell of 48 atoms that repeats every 9.5 Å.", "In the compound the chemical potential of Pt is at most its element's, and wherever it is lower, the vacancy costs less by as much.", "The values leave out spin–orbit coupling.", "The remaining notes are on the crystal's structure and ground state.", "r²SCAN can give a metal moments that are too large, or that the real one lacks, and can choose the wrong order."], "caution": "The crystal's structure or ground state is in some doubt; see the notes after the results.", "values": {"formation_energy_with_its_atom_put_in_its_element_eV": 1.13, "the_same_with_no_atom_moved_eV": 1.84, "element_as": "fcc Pt (space group Fm-3m)", "change_of_net_moment_muB": -1.2}, "structure": {"cell": {"a": 3.871}, "sites": [["Co", "1a", 0, 0, 0], ["Pt", "3c", 0, 0.5, 0.5]], "relaxed_in": "r²SCAN", "starting_structure": "a measured one from the Crystallography Open Database"}, "ground_state": {"method": "r²SCAN", "program": "dft", "energy_above_hull_meV_per_atom": 0, "magnetic_order": "ferromagnetic"}, "notes_on_the_results": {"notes": ["Relaxing moves the nearest atoms: 4 Co by 0.02 Å inwards; 8 Pt by 0.05 Å inwards on average. One Co atom moves into the empty site and leaves its own, so the defect is an antisite, 4.7 Å from a vacancy of Co. The distances that shorten by 0.4 Å or more, to under 3.6 Å, are 2 Co–Pt from 4.74 to 2.68 Å, 2 Co–Pt from 6.12 to 2.69 Å, 2 Co–Pt from 7.24 to 2.69 Å, 1 Co–Co from 3.87 to 2.71 Å, 2 Co–Co from 5.47 to 2.72 Å and 1 Co–Co from 6.70 to 2.72 Å.", "A learned potential (PET-OMat) gave DFT its first guess, and found no other low minimum by pushing the atoms around this vacancy. The potential also relaxed nearby atoms of other elements into the empty site. Only its lowest result was a further starting structure for DFT, with one Co moved in from 4.7 Å away, though the nearest Co lies at 2.7 Å. That led to the lowest form. A form with the site still empty could persist behind a barrier, which wasn't calculated. Such a search can miss a still lower form. Also relaxed: the same site from its first guess, 0.51 eV higher (its largest move is Pt's 0.06 Å).", "The remaining notes are on the crystal's structure and ground state.", "Learned potentials relaxed some other structures of this formula and put them higher, and DFT didn't calculate them, so one may still be lower."]}, "run_times": {"this_property": ["The learned potential PET-OMat, relaxations of a supercell with a vacancy (47 atoms, 1 defect position): 20 s on 16 vCPUs (Intel Xeon).", "r²SCAN relaxation in a fixed cell, 3 runs (3×3×3 k-mesh, spin-polarised, 4 steps): from 1.8 min to 13 min (both of those: 47 atoms) on 16 vCPUs, summing to 18 min.", "r²SCAN single point, 2 runs (4 atoms, spin-polarised): 8 s (324 k-points) and 38 s (2,592 k-points) on 4 vCPUs (AMD EPYC).", "r²SCAN single point, 4 runs (47 atoms, spin-polarised): from 84 s (3×3×3 k-mesh) to 7.9 min (6×6×6 k-mesh) on 16 vCPUs, summing to 16 min.", "r²SCAN single point (47 atoms, 6×6×6 k-mesh, spin-polarised): 8.7 min on 32 vCPUs (Intel Xeon).", "Together these used 14 vCPU-hours.", "Its runs, timed or not, include those on the perfect crystal, but not any shared ones behind its element's energy.", "Besides those, the learned potential PET-OMat, relaxations with an atom of another element moved into the empty site: 4 min on 16 vCPUs (AMD EPYC), for 64 vacancies at once."]}}